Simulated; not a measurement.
{"material": "amorphous B₀.₈Ge₀.₂O₁.₆ on 4H-SiC", "family": "amorphous insulators on GaN and silicon carbide", "design": {"channel": "4H-SiC", "host": "B", "guest": "Ge", "share": 0.2, "nitrogen": 0}, "what": "one cell of amorphous B₀.₈Ge₀.₂O₁.₆", "formula": "B40Ge10O80", "method": "Quenched from the melt with the learned potential PET-MAD, which also gave the vibrations, and relaxed with its cell in r²SCAN (our DFT code). The gap with vibrations is from one snapshot, so its difference from the gap at rest is noisy. A gap is at Γ. It passes over one filled level for every 20 anions, and up to as many empty ones that are spread over fewer than ten atoms. The optical permittivity is from r²SCAN in VASP.", "check_against_measurements": {"summary": "Barriers for holes were compared with 18 photoemission values from three groups, mostly of simple oxides on GaN. A change of insulator within one group's values was 0.63 eV off, against 1.03 eV for predicting no change, but among the metal oxides alone it was hardly better than predicting no change. Barriers for electrons failed the same check (1.6 eV off, no better than no change), and oxynitrides, the interface's own dipole and the other properties are unchecked.", "properties": {"barrier for holes": {"bar": "missed, with an error in a change of 0.63 eV, where 0.5 was allowed and predicting no change gives 1.03", "least_change_taken_as_resolved": "0.65 eV"}}, "failed": {"barrier for electrons": "an error in a change of 1.63 eV, against a bar of 0.50 and 1.60 for predicting no change"}}, "known_limit": "Against 12 measured cases on GaN and SiC, ten of this method's conduction edges were within about 0.8 eV, as often high as low. MgO's was about 3 eV too low, and that of an oxide of Al and Ti 1.5 eV too high. So a change in the barrier for electrons between insulators was no better than predicting none.", "caveats": ["By our own rule, a cell is partly crystallised if its cations' strongest Bragg peak is over half a perfect crystal's. Glassy ones have 0.15 to 0.4 of it, and some lie between.", "The hybrid's gaps of these glasses can miss those of real films by about 2 eV either way. Silica's is 9.9 eV against a measured 8.9 (Afanas'ev and Stesmans, 2000), and MgO's barriers on GaN are 2.3 eV for holes and 0.1 for electrons, against a measured 1.2 and 2.8 (Supardan and colleagues, 2019)."], "quench_ps": 14.1, "partly_crystallised": false, "density_g_cm3": 2.037, "optical_permittivity_zz": 2.06, "gap_ev": {"r2scan": 5.182, "hse06": 6.408, "dielectric_dependent_pbe0": 9.699, "dielectric_dependent_pbe0_with_vibrations": 9.398}, "cations": {"B": {"anions_around": 3.025, "median_bond_angstrom": 1.366}, "Ge": {"anions_around": 4.0, "median_bond_angstrom": 1.746}}, "largest_force_left_ev_angstrom": 0.035, "structure_from_learned_potential": {"lattice_angstrom": [[12.477, 0.0, 0.0], [0.0, 12.477, 0.0], [0.0, 0.0, 12.477]], "sites_fractional": [["O", 0.4761, 0.442, 0.3286], ["O", 0.7754, 0.0785, 0.6835], ["O", 0.2594, 0.3334, 0.762], ["B", 0.4326, 0.7256, 0.6164], ["B", 0.715, 0.7825, 0.8151], ["B", 0.8754, 0.3201, 0.1566], ["O", 0.0931, 0.4206, 0.7461], ["O", 0.5315, 0.8846, 0.0299], ["Ge", 0.875, 0.9902, 0.3357], ["O", 0.3529, 0.8771, 0.1634], ["O", 0.0957, 0.5112, 0.5068], ["B", 0.5127, 0.9846, 0.5559], ["O", 0.6958, 0.6978, 0.7466], ["O", 0.6242, 0.5532, 0.1891], ["Ge", 0.7192, 0.0217, 0.7949], ["O", 0.5732, 0.7125, 0.0943], ["O", 0.6756, 0.5087, 0.3988], ["O", 0.7323, 0.4121, 0.6073], ["B", 0.9514, 0.097, 0.5075], ["O", 0.4219, 0.0432, 0.3303], ["O", 0.2082, 0.1375, 0.0075], ["O", 0.9994, 0.7394, 0.9098], ["B", 0.2367, 0.6528, 0.0724], ["O", 0.198, 0.2127, 0.5822], ["O", 0.4229, 0.0334, 0.083], ["Ge", 0.5692, 0.5464, 0.317], ["O", 0.5136, 0.9257, 0.4597], ["B", 0.1541, 0.5478, 0.4208], ["O", 0.8736, 0.0295, 0.468], ["O", 0.4959, 0.6656, 0.3343], ["B", 0.1966, 0.4192, 0.7824], ["O", 0.4099, 0.4198, 0.1516], ["B", 0.2325, 0.3762, 0.3529], ["B", 0.0328, 0.6596, 0.113], ["Ge", 0.1568, 0.1861, 0.4537], ["Ge", 0.2083, 0.209, 0.72], ["O", 0.3418, 0.7656, 0.6644], ["B", 0.5758, 0.8206, 0.1054], ["B", 0.2342, 0.7602, 0.6489], ["O", 0.6184, 0.8692, 0.196], ["B", 0.1905, 0.859, 0.8131], ["B", 0.314, 0.0178, 0.7832], ["B", 0.3529, 0.9864, 0.1509], ["O", 0.6451, 0.6248, 0.5784], ["B", 0.0068, 0.4838, 0.7709], ["O", 0.5988, 0.0638, 0.0283], ["O", 0.0905, 0.1872, 0.7891], ["O", 0.0377, 0.1163, 0.4384], ["B", 0.403, 0.4008, 0.26], ["O", 0.8119, 0.2353, 0.1352], ["O", 0.2822, 0.0504, 0.2098], ["O", 0.2852, 0.5991, 0.9954], ["O", 0.7253, 0.6087, 0.044], ["B", 0.5058, 0.9924, 0.7539], ["O", 0.321, 0.3388, 0.3009], ["B", 0.7078, 0.0572, 0.018], ["Ge", 0.9638, 0.474, 0.4766], ["B", 0.098, 0.7548, 0.9491], ["Ge", 0.7297, 0.5277, 0.5273], ["B", 0.9551, 0.6402, 0.8833], ["B", 0.4691, 0.0227, 0.4244], ["B", 0.822, 0.1295, 0.1654], ["O", 0.8528, 0.2467, 0.7323], ["O", 0.7625, 0.0545, 0.925], ["O", 0.3405, 0.7707, 0.3705], ["B", 0.0269, 0.1041, 0.8269], ["O", 0.1742, 0.8219, 0.9172], ["O", 0.3422, 0.2583, 0.0734], ["O", 0.3126, 0.1211, 0.7503], ["O", 0.9082, 0.4662, 0.7309], ["O", 0.8496, 0.6367, 0.2491], ["B", 0.3162, 0.0723, 0.3119], ["O", 0.0289, 0.1598, 0.0697], ["O", 0.7518, 0.9259, 0.3168], ["O", 0.4094, 0.9686, 0.8007], ["O", 0.223, 0.4863, 0.363], ["B", 0.1438, 0.7357, 0.4641], ["B", 0.6216, 0.6814, 0.6684], ["O", 0.0977, 0.8314, 0.4378], ["O", 0.1431, 0.6537, 0.3899], ["O", 0.8642, 0.5691, 0.5074], ["O", 0.4365, 0.6905, 0.5131], ["O", 0.9811, 0.9039, 0.3026], ["B", 0.4263, 0.7091, 0.4066], ["O", 0.9851, 0.3161, 0.1678], ["O", 0.4768, 0.0845, 0.5175], ["B", 0.0589, 0.25, 0.1235], ["O", 0.2535, 0.1057, 0.3924], ["B", 0.721, 0.8665, 0.2315], ["O", 0.1505, 0.844, 0.2542], ["O", 0.7221, 0.8818, 0.7763], ["B", 0.8768, 0.1347, 0.6977], ["O", 0.2368, 0.5052, 0.8401], ["O", 0.5192, 0.7189, 0.6828], ["O", 0.0597, 0.0524, 0.92], ["Ge", 0.2801, 0.7924, 0.2468], ["O", 0.8556, 0.6126, 0.9132], ["B", 0.2865, 0.5049, 0.9364], ["O", 0.9341, 0.0779, 0.7828], ["O", 0.1248, 0.6924, 0.047], ["B", 0.2398, 0.2218, 0.0704], ["O", 0.5803, 0.0487, 0.806], ["O", 0.8317, 0.4207, 0.1668], ["B", 0.5187, 0.9937, 0.0464], ["O", 0.7667, 0.0532, 0.1119], ["O", 0.7936, 0.8031, 0.177], ["O", 0.1641, 0.2804, 0.1271], ["O", 0.7312, 0.7575, 0.9217], ["O", 0.9609, 0.7375, 0.1292], ["O", 0.9357, 0.3521, 0.5363], ["O", 0.1683, 0.7912, 0.7307], ["O", 0.0284, 0.557, 0.1426], ["O", 0.9456, 0.1399, 0.604], ["B", 0.362, 0.3658, 0.0696], ["B", 0.8672, 0.7261, 0.1889], ["O", 0.3343, 0.4163, 0.9758], ["B", 0.7679, 0.6619, 0.9588], ["B", 0.0759, 0.8613, 0.3335], ["O", 0.5269, 0.9479, 0.6541], ["B", 0.6395, 0.6275, 0.1111], ["O", 0.8806, 0.1046, 0.2544], ["O", 0.973, 0.4613, 0.3377], ["O", 0.2745, 0.6739, 0.1697], ["Ge", 0.9164, 0.5149, 0.2247], ["O", 0.0241, 0.5714, 0.8356], ["O", 0.1534, 0.3104, 0.3889], ["Ge", 0.856, 0.3579, 0.6547], ["O", 0.2213, 0.9609, 0.7963], ["B", 0.1005, 0.1136, 0.9988], ["O", 0.1907, 0.7163, 0.5596]]}, "structure_after_r2scan": {"lattice_angstrom": [[12.605, 0.126, 0.216], [0.126, 12.677, 0.329], [0.216, 0.329, 12.455]], "sites_fractional": [["O", 0.4714, 0.429, 0.3165], ["O", 0.7685, 0.0872, 0.7135], ["O", 0.2481, 0.3398, 0.7525], ["B", 0.433, 0.7362, 0.5903], ["B", 0.7112, 0.7748, 0.7902], ["B", 0.8739, 0.3192, 0.1563], ["O", 0.0812, 0.4249, 0.7429], ["O", 0.5634, 0.8961, 0.0568], ["Ge", 0.89, 0.9969, 0.3494], ["O", 0.3635, 0.8867, 0.15], ["O", 0.0752, 0.5269, 0.4994], ["B", 0.4876, 0.9775, 0.5857], ["O", 0.6943, 0.7051, 0.7122], ["O", 0.6251, 0.5431, 0.1809], ["Ge", 0.7262, 0.9997, 0.814], ["O", 0.6017, 0.7232, 0.122], ["O", 0.6594, 0.4913, 0.3965], ["O", 0.7267, 0.413, 0.6086], ["B", 0.9501, 0.1003, 0.5224], ["O", 0.3801, 0.9994, 0.3634], ["O", 0.2097, 0.1283, 0.0201], ["O", 0.007, 0.7407, 0.8961], ["B", 0.2409, 0.6508, 0.0566], ["O", 0.2108, 0.19, 0.5864], ["O", 0.4533, 0.0445, 0.1008], ["Ge", 0.5617, 0.5313, 0.3072], ["O", 0.5011, 0.918, 0.4939], ["B", 0.143, 0.5595, 0.4163], ["O", 0.887, 0.0235, 0.4842], ["O", 0.4828, 0.6461, 0.3175], ["B", 0.1819, 0.4204, 0.7804], ["O", 0.3938, 0.4117, 0.1461], ["B", 0.2231, 0.387, 0.3634], ["B", 0.0371, 0.6533, 0.0986], ["Ge", 0.1538, 0.1934, 0.4623], ["Ge", 0.2072, 0.2132, 0.7223], ["O", 0.3444, 0.7842, 0.6362], ["B", 0.6046, 0.8286, 0.1323], ["B", 0.2375, 0.7725, 0.6289], ["O", 0.6443, 0.8705, 0.2232], ["B", 0.1966, 0.8641, 0.7948], ["B", 0.3152, 0.0264, 0.7907], ["B", 0.3715, 0.994, 0.153], ["O", 0.6362, 0.6222, 0.5591], ["B", 0.9966, 0.4933, 0.7561], ["O", 0.6324, 0.0701, 0.0543], ["O", 0.0827, 0.1966, 0.782], ["O", 0.0353, 0.1292, 0.4528], ["B", 0.392, 0.3968, 0.2563], ["O", 0.8117, 0.2365, 0.1405], ["O", 0.2966, 0.0545, 0.2093], ["O", 0.2862, 0.5824, 0.992], ["O", 0.7348, 0.6137, 0.0425], ["B", 0.5115, 0.9916, 0.7806], ["O", 0.3079, 0.3462, 0.3086], ["B", 0.7371, 0.0423, 0.0343], ["Ge", 0.955, 0.4741, 0.4653], ["B", 0.1039, 0.7524, 0.9326], ["Ge", 0.7185, 0.5213, 0.5163], ["B", 0.9559, 0.6516, 0.8638], ["B", 0.4219, 0.9903, 0.46], ["B", 0.8312, 0.1332, 0.1763], ["O", 0.845, 0.2542, 0.7412], ["O", 0.7775, 0.0017, 0.9434], ["O", 0.3385, 0.7642, 0.3495], ["B", 0.0267, 0.1132, 0.831], ["O", 0.1799, 0.8188, 0.8986], ["O", 0.3359, 0.2458, 0.0896], ["O", 0.3084, 0.1328, 0.7753], ["O", 0.8992, 0.4725, 0.7223], ["O", 0.8506, 0.6304, 0.2368], ["B", 0.3016, 0.064, 0.3178], ["O", 0.0265, 0.1665, 0.0597], ["O", 0.7765, 0.922, 0.3375], ["O", 0.4093, 0.98, 0.8177], ["O", 0.2128, 0.496, 0.3627], ["B", 0.1496, 0.7447, 0.4522], ["B", 0.6187, 0.6877, 0.641], ["O", 0.113, 0.8439, 0.4229], ["O", 0.1402, 0.665, 0.3828], ["O", 0.8485, 0.5637, 0.4833], ["O", 0.4332, 0.6874, 0.4957], ["O", 0.0021, 0.9334, 0.2935], ["B", 0.4193, 0.6984, 0.3881], ["O", 0.9824, 0.3118, 0.1659], ["O", 0.4054, 0.0472, 0.5524], ["B", 0.0551, 0.2422, 0.1266], ["O", 0.2349, 0.1255, 0.3724], ["B", 0.7468, 0.8678, 0.253], ["O", 0.1574, 0.8509, 0.2342], ["O", 0.7422, 0.8735, 0.7627], ["B", 0.8689, 0.1423, 0.7154], ["O", 0.2167, 0.498, 0.8451], ["O", 0.5198, 0.7345, 0.6532], ["O", 0.0733, 0.0584, 0.9178], ["Ge", 0.2852, 0.7973, 0.2248], ["O", 0.857, 0.63, 0.8994], ["B", 0.2685, 0.4909, 0.9388], ["O", 0.9308, 0.0894, 0.8008], ["O", 0.1289, 0.6857, 0.0298], ["B", 0.2373, 0.2043, 0.0887], ["O", 0.5885, 0.0139, 0.8468], ["O", 0.8321, 0.4198, 0.1633], ["B", 0.5499, 0.0036, 0.0676], ["O", 0.8048, 0.0515, 0.1177], ["O", 0.8205, 0.8123, 0.1932], ["O", 0.159, 0.256, 0.1479], ["O", 0.7013, 0.7375, 0.8965], ["O", 0.9733, 0.7338, 0.1252], ["O", 0.9317, 0.3555, 0.5367], ["O", 0.1727, 0.8047, 0.7112], ["O", 0.0267, 0.5502, 0.1233], ["O", 0.9324, 0.1439, 0.6153], ["B", 0.3442, 0.3528, 0.0751], ["B", 0.8795, 0.7246, 0.1874], ["O", 0.3004, 0.3964, 0.9827], ["B", 0.7626, 0.6629, 0.9462], ["B", 0.0899, 0.8761, 0.3187], ["O", 0.5403, 0.9707, 0.6756], ["B", 0.6524, 0.6286, 0.1162], ["O", 0.8767, 0.1166, 0.2737], ["O", 0.9754, 0.4584, 0.3276], ["O", 0.282, 0.6879, 0.1431], ["Ge", 0.9171, 0.5101, 0.2131], ["O", 0.0156, 0.5867, 0.8031], ["O", 0.1483, 0.3258, 0.4158], ["Ge", 0.8508, 0.3627, 0.6561], ["O", 0.2296, 0.9638, 0.7789], ["B", 0.1042, 0.1145, 1.0], ["O", 0.1948, 0.722, 0.5476]]}, "run_times": ["r²SCAN and HSE06 on the channel's crystal in our DFT code (8 atoms): 8 s on 16 vCPUs (Intel Xeon).", "melt, quench and vibrations of the glass with PET-MAD, 6 runs (130 atoms): 2,185 to 4,788 s each on 4 vCPUs (AMD EPYC, Intel Xeon).", "r²SCAN relaxation of the glass in our DFT code, 6 runs (130 atoms): 280 to 979 s each on 16 vCPUs (AMD EPYC, Intel Xeon).", "levels of the glass in our DFT code, once with HSE06 and twice with dielectric-dependent PBE0, 6 runs (130 atoms): 328 to 1,250 s each on 16 vCPUs (AMD EPYC, Intel Xeon).", "melt and quench of the insulator on the channel with PET-MAD, 10 runs (297 atoms): 1,166 to 2,501 s each on 16 vCPUs (AMD EPYC, Intel Xeon).", "r²SCAN relaxation of the stack in our DFT code, 10 runs (393 atoms): 218 to 578 s each on 16 vCPUs (AMD EPYC, Intel Xeon)."]}